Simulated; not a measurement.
{"formula": "MoS2", "space_group": "P6_3/mmc", "property": "point defect", "of": {"defect": "P on S's site"}, "method": {"name": "HSE06 supercell at one k-point, with the atoms relaxed from where r²SCAN+rVV10 left them after a search in PBEsol, and corrected for its size, with r²SCAN+rVV10's changes of energy in a larger supercell of 114 atoms", "program": "VASP 6.6.1, with our DFT code for the band gap and the permittivities, and pydefect 0.10.1 for the correction", "known_error": "Only two deep acceptors' levels were checked, which were 0.06 and 0.13 eV deeper than measured; those tests had no larger supercell and no relaxation in the hybrid."}, "notes": ["Charges from +1 to −1 were calculated, in a supercell of 54 atoms whose images lie 9.5 Å apart. There, at one mean-value k-point, away from Γ, VASP relaxed eight defect structures with PBEsol, and then, with r²SCAN+rVV10, the best at each charge that the defect held. A relaxation stops, often at its first step in the second functional, once it is predicted to gain under 4 meV more in the first or 8 meV in the second, and that gain is counted. One that runs out of steps may have up to 50 meV left. The size correction (after Kumagai and Oba) uses a static permittivity of 5.8 to 14.8 by axis.", "Only the nearest neighbours are listed, so longer bonds may be left out."], "caution": "Some of these results are doubtful; see the notes after them.", "structure": {"cell": {"a": 3.173, "c": 12.435}, "sites": [["Mo", "2c", "1/3", "2/3", 0.25], ["S", "4f", "1/3", "2/3", 0.6249]], "relaxed_in": "r²SCAN+rVV10", "starting_structure": "a measured one from the Crystallography Open Database"}, "values": {"host_band_gap_eV": 1.45, "stable_charges": [0, -1], "transition_levels": [{"charges": "0/-1", "above_valence_band_eV": null, "below_conduction_band_eV": null}]}, "ground_state": {"method": "r²SCAN+rVV10", "program": "our DFT code", "energy_above_hull_meV_per_atom": 0, "magnetic_order": "none"}, "notes_on_the_results": {"notes": ["VASP then relaxed the perfect cell and three of the defect's structures in HSE06, on the same lattice but without dispersion forces. The perfect cell's atoms moved by up to 0.02 Å, which gained 0.19 eV, and the defect's structures were given the same moves beforehand. The valence-band top is the perfect cell's highest level, moved by r²SCAN's step from its k-point to the true top. The gap of 1.45 eV is HSE06's by our DFT code on r²SCAN's structure, less the 0.02 eV by which relaxing narrowed it at the cell's k-point.", "A carrier is widely spread in the hybrid. In so small a cell its exchange with itself and the size correction then make its level too deep, so that isn't settled. In our tests such acceptors came out 0.15 to 0.35 eV deeper than measured.", "With r²SCAN+rVV10, VASP also relaxed the states that are stable or nearly so in a larger supercell, of 114 atoms whose images lie 13.8 Å apart, and corrected them likewise. That changed their energies by +0.05 eV at +1, +0.02 eV at 0 and −0.04 eV at −1. HSE06 wasn't run in that cell, and its energies at those charges are given the same changes.", "As the Fermi level rises through the gap, the defect's charge goes from 0 to −1. (0/−1) isn't settled, and came out 0.18 eV above the valence-band top and 1.28 eV below the conduction-band bottom. No positive state was found to be stable in the gap (though the crossing (+1/0) lies only 0.11 eV inside the valence band).", "Counting from the valence-band top, the study from r²SCAN+rVV10's energies, in HSE06's gap of 1.47 eV on r²SCAN's structure, has (0/−1) shallow, about 0.086 eV from the valence-band top by a hydrogen-like model.", "At a charge of −1, it has 3 Mo at 2.43 Å, where S had 3 Mo at 2.39 Å. At a charge of 0, with one unpaired electron, it has 3 Mo at 2.41 Å, where S had 3 Mo at 2.39 Å.", "The defect's own relaxation in HSE06 gained 0.00 eV at +1, 0.00 eV at 0 and 0.00 eV at −1. At a charge of 0 a carrier has a wide orbital, which in so small a cell gains up to 0.13 eV too much by exchange with itself, so it may be bound that much less.", "The following capture's numbers are only for information, and aren't settled, since its level isn't. At a charge of 0 the defect can capture an electron from the conduction-band bottom, which frees 1.28 eV. The atoms then move, by 1.1 amu^½ Å in mass-weighted distance, and give 0.02 eV to phonons, so the emission peaks at 1.25 eV. They relax too little within the cell for the phonons' energy to be told from noise, but by a classical estimate the band is 0.08 eV wide at half its height at 300 K. As it came, that energy is 42 meV, for a Huang–Rhys factor of 0.5, which is only for information. The two states' parabolas cross 17.3 eV up, which is the classical barrier to capture without light. Any error in HSE06's gap passes into these energies.", "The remaining notes are on the crystal's structure and ground state.", "At its size, the gap in r²SCAN+rVV10 is typically 20 to 40% too narrow, by our tests, and can be under half the real one."]}, "run_times": {"this_property": ["Our DFT code, r²SCAN single point, 2 runs (6 atoms): 4 s (98 k-points) and 9 s (432 k-points) on 4 vCPUs (Intel Xeon).", "Our DFT code, r²SCAN single point with band energies, 4 runs (6 atoms): from 7 s (98 k-points, bands at 8 k-points) to 11 s (98 k-points, bands at 79 k-points) on 4 vCPUs (Intel Xeon), summing to 34 s.", "Our DFT code, HSE06 single point with band energies (6 atoms, 243 k-points, bands at 4 k-points): 47 s on 16 vCPUs (Intel Xeon).", "Our DFT code, r²SCAN DFPT Γ-point phonons, permittivity and Born charges with their ground state (6 atoms, 243 k-points, 243-point k-mesh for the density and further k-points of its own for the field's response): 12 s on 16 vCPUs (Intel Xeon).", "pydefect, finite-size charge corrections, 14 runs: 2 to 3 s each on 4 vCPUs, summing to 34 s.", "Its runs, timed or not, include those on the perfect crystal, and the semilocal search for the defect's structures."]}}